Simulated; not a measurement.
{"formula": "Cs3ScF6", "space_group": "P2_1/c", "property": "band gap", "method": {"name": "HSE06, without phonons or spin–orbit coupling, but for the values that name the coupling", "program": "dft"}, "notes": ["Coordinates of k are in the reciprocal axes of the conventional cell."], "values": {"band_gap_eV": 8.49, "gap_type": "indirect", "valence_top_at": "zone-boundary point k = (0.5, 0, −1)", "conduction_bottom_at": "Γ", "least_direct_gap_eV": 8.59, "least_direct_gap_at": "Γ", "band_gap_with_spin_orbit_eV": 8.48}, "structure": {"cell": {"a": 6.819, "b": 6.786, "c": 11.867, "beta": 126.41}, "sites": [["Cs", "2a", 0, 0, 0], ["Cs", "4e", 0.2437, 0.0271, 0.7524], ["Sc", "2d", 0.5, 0, 0.5], ["F", "4e", 0.2327, 0.1848, 0.4601], ["F", "4e", 0.2742, 0.7675, 0.449], ["F", "4e", 0.3781, 0.0263, 0.298]], "relaxed_in": "r²SCAN", "starting_structure": "a guess, made by putting other elements into a known structure and scaling its cell"}, "ground_state": {"method": "r²SCAN", "program": "dft", "energy_above_hull_meV_per_atom": 0, "band_gap_eV": 7.3, "magnetic_order": "none"}, "notes_on_the_results": {"notes": ["The gap with spin–orbit coupling is HSE06's, less the 0.01 eV that the coupling takes from the gap in r²SCAN on this structure."], "on_the_method": {"known_error": "In our tests on 19 halides to which it gave over 6 eV, HSE06 was 2 eV narrower than the measured gap on average."}}, "run_times": {"this_property": ["HSE06 single point with band energies (20 atoms, 12 k-points, bands at 6 k-points): 12 s on 16 vCPUs (AMD EPYC).", "r²SCAN+SOC single point with band energies (20 atoms, 24 k-points, with a search for the band edges over many further k-points): 16 s on 16 vCPUs (AMD EPYC).", "Together these used 7.5 vCPU-minutes.", "Of these, the runs added for a study of the band edges with spin–orbit coupling (methods run: r²SCAN+SOC) used 4.3 vCPU-minutes.", "A calculation may also rest on runs that weren't added for it."]}}